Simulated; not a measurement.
{"formula": "SrCa3Pd", "space_group": "Amm2", "property": "optical response and colour of a metal", "method": {"name": "r²SCAN", "program": "dft", "known_error": "In our tests on 21 metals, its reflectance near 633 nm missed the measured one by 4 percentage points in the median, but by 19 to 28 in copper, TiN and AuAl₂, and in an earlier test by 38 in VN."}, "notes": ["The spectrum is that of independent particles, without local fields or spin–orbit coupling. The free electrons' damping isn't calculated, but taken as 0.1 eV. The transitions between bands are smeared by 0.1 eV, and their lifetimes, which would smooth peaks and dips, are left out.", "A reflectance is a flat surface's at normal incidence, and the colour is that of its mirror reflection in daylight. They and ε are means over polarisations. The film is free-standing and has that mean ε, and the sunlight is AM1.5G. The sphere is far smaller than the wavelength, and a value for a range is a mean over photon energy.", "The lowest plasmon is taken as the first energy at which ε₁ rises through zero with an ε₂ under 2, or under 5 if that zero is sharp. The strongest peak of energy loss can lie far higher. Over 8 eV ε₁ often grazes zero, so the plasmon can be many eV wide, and another zero could have counted. Its energy hasn't been tested against measurement."], "values": {"unscreened_plasma_energy_of_free_electrons_eV": 2.81, "least_unscreened_plasma_energy_over_polarisations_eV": 2.53, "polarisation_of_plasmon_and_onset": "along a", "lowest_plasmon_eV": 8.93, "interband_onset_eV": null, "reflectance_percent": {"450 nm": 50, "550 nm": 65, "633 nm": 73, "650 nm": 73}, "permittivity_at_633_nm": {"ε1": -8.5, "ε2": 5.2}, "interband_ε2": {"0.5 eV": 87, "0.75 eV": 41, "1 eV": 23, "1.25 eV": 16, "1.5 eV": 12, "2 eV": 4.8, "3 eV": 3.1, "5 eV": 2.4}, "plasmonic_quality_−ε1/ε2_at_633_nm": 1.6, "colour_CIELAB": {"L*": 85, "a*": 0, "b*": 14, "C*": 14}, "sunlight_absorbed_by_an_opaque_piece_percent": 32, "daylight_through_a_10_nm_film_percent": 60, "width_of_hyperbolic_range_eV": 0.0, "absorption_of_a_small_sphere_in_water_um2_per_um3": {"400 to 700 nm": 60, "700 to 1350 nm": 6.4}, "mean_interband_ε2_from_800_to_2500_nm": 31}, "structure": {"cell": {"a": 8.069, "b": 3.965, "c": 23.211}, "sites": [["Sr", "2a", 0, 0, 0], ["Sr", "2a", 0, 0, 0.2544], ["Ca", "2b", 0.5, 0, 0.0159], ["Ca", "2b", 0.5, 0, 0.7567], ["Ca", "4c", 0.2527, 0, 0.6254], ["Ca", "4c", 0.2587, 0, 0.3873], ["Pd", "2a", 0, 0, 0.8627], ["Pd", "2b", 0.5, 0, 0.1553]], "relaxed_in": "r²SCAN", "starting_structure": "a calculated one from the Alexandria database"}, "ground_state": {"method": "r²SCAN", "program": "dft", "energy_above_hull_meV_per_atom": 45, "magnetic_order": "none"}, "notes_on_the_results": {"notes": ["The free electrons' plasma energy is 2.81 eV (3.1 along a, 2.8 along b and 2.5 along c). The plasmon is given for light polarised along a, where the crystal conducts best. That polarisation's ε₁ first rises through zero at 4.30 eV, but with an ε₂ of 2.3 that is too damped to count as a plasmon. With such a loss a zero counts only if its width is under a fifth of its energy, and this one's width is 3.28 eV. The lowest zero that is sharp, or has little loss, is the plasmon at 8.93 eV.", "For light polarised along a, the ε₂ of the transitions between bands is already over 1 at 0.3 eV, the lowest energy that is looked at, so no onset is given. A clear window, in which it stays under 1 just above the plasmon, is looked for only where the plasmon lies under 5 eV.", "At 633 nm, depending on the polarisation, it reflects 76% along a, 69% along b and 74% along c, a contrast of 8 points by the unrounded values.", "Between 0.5 and 5 eV, a small sphere of it in water absorbs with its most prominent peak at 2.70 eV, where its cross-section for each volume is 93 μm² per μm³ and ε is −3.0 + 2.6i for the polarisation that absorbs most. The sphere's plasmon needs ε₁ near −3.5 and a small ε₂.", "From 4.31 eV to 5.04 eV, ε₁ is negative for one polarisation and positive for another, and that is the widest of several such stretches. But to count as hyperbolic it has to be larger in size than ε₂ in both, and no such range is 0.05 eV wide. Within that stretch it comes nearest at 4.60 eV, where ε is 0.53 + 2.3i along a, −0.34 + 2.4i along b and −0.50 + 2.3i along c."]}, "run_times": {"this_property": ["r²SCAN single point with independent-particle optics (10 atoms, 240 k-points, 120-point k-mesh for the optics, 207 bands, k·p interpolation between the k-points): 6.4 min on 4 vCPUs (Intel Xeon)."]}}